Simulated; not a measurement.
{"formula": "CoNi5Ga2", "space_group": "Pbam", "property": "plasma frequency and Fermi velocity", "method": {"name": "r²SCAN", "program": "The DFT code and BoltzTraP2 26.3.1", "known_error": "In our tests on 28 metals, its plasma frequencies missed the measured ones by 13% in the median and were mostly too high, most of all in the magnets Fe and FeSn, at 1.7 and 2.6 times the measured."}, "notes": ["BoltzTraP2 interpolated the bands from 3500 irreducible k-points. The sums over the Fermi surface are at 300 K, without spin–orbit coupling. The plasma frequency is Drude's, unscreened. All electrons are taken to have one mean free path λ, which isn't calculated. Correlations that make electrons heavier are left out.", "These are the figures of the magnetic order that is given, and can change much with that order.", "The remaining notes are on the crystal's structure and ground state.", "r²SCAN puts the magnetic metals Cr, Fe and Co too low in energy beside many of their compounds, so one that has been made can seem unstable, most of all where that element is among its competing phases.", "r²SCAN can give a metal moments that are too large, or that the real one lacks, and can choose the wrong order."], "structure": {"cell": {"a": 5.006, "b": 10.019, "c": 3.571}, "sites": [["Co", "2a", 0, 0, 0], ["Ni", "2c", 0, 0.5, 0], ["Ni", "4g", -0.0125, 0.2485, 0], ["Ni", "4h", 0.2391, 0.1222, 0.5], ["Ga", "4h", 0.2349, 0.3708, 0.5]], "relaxed_in": "r²SCAN", "starting_structure": "a calculated one from the Alexandria database"}, "values": {"plasma_frequency_eV": 3.41, "rms_fermi_velocity_1e5_m_per_s": 2.96, "resistivity_times_mean_free_path_1e-16_ohm_m2": 15.1, "lowest_plasma_frequency_eV": 3.21, "highest_plasma_frequency_eV": 3.54, "resistivity_times_mean_free_path_along_best_axis_1e-16_ohm_m2": 13.2, "resistivity_times_mean_free_path_along_worst_axis_1e-16_ohm_m2": 18.0, "spin_polarisation_of_current_percent": 26}, "ground_state": {"method": "r²SCAN", "program": "dft", "energy_above_hull_meV_per_atom": 35, "magnetic_order": "ferromagnetic"}, "notes_on_the_results": {"notes": ["The plasma frequency is 3.54 eV along c, 3.47 along a and 3.21 along b, with a root mean square of 3.41.", "The resistivity times λ is 13.2 × 10⁻¹⁶ Ω m² along c, 14.9 along a and 18.0 along b, with a harmonic mean of 15.1.", "The mean plasma frequency is 2.71 eV for the majority spin and 2.07 eV for the minority spin, which add in squares. In these sums the two spins have 0.10 and 0.47 states per eV and atom, with root-mean-square velocities of 5.60 and 1.98 × 10⁵ m/s. With one relaxation time, the current's spin polarisation is 26%, in favour of the majority spin."]}, "run_times": {"this_property": ["r²SCAN single point with band energies, 24 runs (16 atoms, 512 k-points, spin-polarised): from 49 s (bands at 319 k-points) to 2.9 min (bands at 320 k-points) on 16 vCPUs, summing to 36 min.", "BoltzTraP2, band interpolation and Boltzmann transport, 4 runs (16 atoms, 24 bands): from 9 s (88 irreducible k-points) to 22 s (1,330 irreducible k-points) on 4 vCPUs (AMD EPYC), summing to 57 s.", "BoltzTraP2, band interpolation and Boltzmann transport (16 atoms, 24 bands, 3,500 irreducible k-points): 50 s on 32 vCPUs (AMD EPYC).", "Together these used 10 vCPU-hours."]}}